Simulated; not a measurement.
{"formula": "Ba3SnP3", "space_group": "P2_1/c", "property": "relaxed structure and formation energy", "method": {"name": "r²SCAN+rVV10", "program": "dft", "known_error": "On compounds with a large volume per atom in our tests, it missed measured formation enthalpies by 0.06 eV per atom and volumes by 1.7% on average. Its competing phases and elements may have used any of our builds. Put on one zero, their energies agreed within 0.13 meV per atom in nine of ten, but about one magnetic run in fifty ended in another state."}, "notes": ["A learned potential took the relaxation's first steps, and DFT finished it. No distortion of lower symmetry was looked for, except any that an order of spins or orbitals brings, so the crystal may be unstable against one.", "The values with spin–orbit coupling rest on a further run, with no atom moved. All the others leave it out.", "The hull is built from a list of measured and predicted phases of these elements, in the same method. Most of those were relaxed by a learned potential and then loosely by DFT, which in a few left the potential's cell as it was.", "A label such as Ba1 counts that element's sites, in the structure's order.", "The formation energy is relative to bcc Ba, grey Sn and black P (measured enthalpies usually start from red P or else from white P, which lies higher).", "Our list of phases has no other structure of this formula, so none was compared."], "caution": "Some of these results are doubtful; see the notes after them.", "structure": {"cell": {"a": 8.819, "b": 12.697, "c": 8.625, "beta": 114.23}, "sites": [["Ba", "4e", 0.0001, 0.1648, 0.0088], ["Ba", "4e", 0.2321, 0.5696, 0.2016], ["Ba", "4e", 0.4396, 0.2053, 0.821], ["Sn", "4e", 0.3354, 0.5062, 0.8616], ["P", "4e", 0.1664, 0.1322, 0.433], ["P", "4e", 0.2574, 0.6972, 0.8749], ["P", "4e", 0.3407, 0.0314, 0.0806]], "relaxed_in": "r²SCAN+rVV10", "before_relaxation": {"source": "a calculated one from the Materials Project", "space_group": "P2_1/c", "cell": {"a": 8.925, "b": 12.869, "c": 8.704, "beta": 114.27}, "sites": [["Ba", "4e", 0.0017, 0.1656, 0.008], ["Ba", "4e", 0.2305, 0.5694, 0.2011], ["Ba", "4e", 0.4424, 0.2063, 0.822], ["Sn", "4e", 0.3344, 0.5062, 0.8614], ["P", "4e", 0.1671, 0.1323, 0.4335], ["P", "4e", 0.2558, 0.697, 0.8754], ["P", "4e", 0.3415, 0.0309, 0.0806]]}}, "values": {"formation_energy_eV_per_atom": -1.116, "energy_above_hull_meV_per_atom": 0, "cohesive_energy_eV_per_atom": 4.09, "band_gap_eV": 1.03, "gap_is_direct": false, "least_direct_gap_eV": 1.04, "density_g_per_cm3": 4.7, "volume_Å3_per_atom": 31.45, "magnetic_order": "none", "formation_energy_with_spin_orbit_eV_per_atom": -1.116, "band_gap_with_spin_orbit_eV": 1.03, "least_direct_gap_with_spin_orbit_eV": 1.05, "dimensions_of_bonding": 3, "is_polar": false, "nearest_neighbours_Å": {"Sn–P": 2.49, "Ba–P": 3.13}, "neighbours": {"Ba1": "6 P at 3.16 to 3.73 Å", "Ba2": "6 P at 3.27 to 3.49 Å and 1 Sn at 3.50 Å [BaP₆ octahedron, angles 66 to 107°]", "Ba3": "7 P at 3.13 to 3.84 Å [distorted BaP₇ pentagonal bipyramid]", "Sn": "3 P (1 at 2.49 and 2 at 2.54 Å) and 1 Sn at 2.91 Å [SnP₃, with angles of 110, 111 and 117°]", "P1 and P2": "1 Sn at 2.54 Å and 6 Ba at 3.13 to 3.70 Å", "P3": "1 Sn at 2.49 Å and 7 Ba at 3.27 to 3.84 Å"}, "shortest_distances_of_other_pairs_Å": {"Ba–Ba": 3.88}, "lowest_mixture_of_other_formulas": [{"formula": "Ba3P4", "space_group": "Fdd2", "share_of_atoms": 0.625, "formation_energy_eV_per_atom": -1.186, "structure_is_from": "the Materials Project"}, {"formula": "BaSn2", "space_group": "P-3m1", "share_of_atoms": 0.214, "formation_energy_eV_per_atom": -0.726, "structure_is_from": "the Materials Project"}, {"formula": "Ba5P4", "space_group": "Cmce", "share_of_atoms": 0.161, "formation_energy_eV_per_atom": -1.291, "structure_is_from": "the Materials Project"}], "energy_above_that_mixture_meV_per_atom": -12}, "notes_on_the_results": {"notes": ["Through its 6 P, Ba1 shares faces with 4 Ba, edges with 4 Ba and 2 Sn, and corners with 12 Ba (Ba–P–Ba 98 to 157°) and 2 Sn. Through its 6 P, Ba2 shares faces with 5 Ba, edges with 2 Ba and 1 Sn, and corners with 13 Ba (Ba–P–Ba 98 to 144°) and 4 Sn. Through its 7 P, Ba3 shares faces with 7 Ba, edges with 2 Ba and 2 Sn, and corners with 13 Ba and 3 Sn. Through its 3 P, Sn shares edges with 5 Ba, and corners with 9 Ba.", "The relaxed crystal is itself among the listed phases, one from the Materials Project, and the Materials Project or the COD lists a sample in its space group.", "No moments survive from a start with parallel spins.", "The band gap is indirect, from a point near k = (0.09, 0, −0.29) to a point near k = (0.04, 0, −0.18). At their nearest, the two edges' k-points lie 0.08 Å⁻¹ apart. The least direct gap lies at a point near k = (0.07, 0, −0.23). Here k is in the reciprocal axes of the conventional cell.", "At its size, the gap in r²SCAN+rVV10 is typically 20 to 40% too narrow, by our tests, and can be under half the real one."]}, "run_times": {"relaxation_and_ground_state": ["r²SCAN+rVV10 single point, 3 runs (28 atoms): from 17 s (8 k-points) to 3.2 min (12 k-points, spin-polarised) on 4 vCPUs, summing to 4.2 min.", "r²SCAN+rVV10 relaxation (28 atoms, 12 k-points, 6 steps): 4 s on one H100 GPU.", "r²SCAN+rVV10 single point with band energies, 3 runs (28 atoms, 12 k-points): from 30 s (bands at 10 k-points) to 86 s (bands at 49 k-points) on 4 vCPUs (Intel Xeon 6975P-C), summing to 2.7 min.", "r²SCAN+rVV10+SOC single point with band energies (28 atoms, 8 k-points, bands at 14 k-points): 4 s on one H100 GPU.", "Together these used 28 vCPU-minutes and 9 s of an H100."]}}